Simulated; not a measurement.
{"formula": "YNbC2", "space_group": "Pnma", "property": "band gap", "method": {"name": "HSE06, without phonons or spin–orbit coupling", "program": "dft", "known_error": "In our tests HSE06 closed several narrow gaps, of up to 0.3 eV, and an optical one of 0.75 eV. A zero can also be false where the real crystal has a lower symmetry."}, "values": {"band_gap_eV": 0.0}, "structure": {"cell": {"a": 5.75, "b": 3.503, "c": 11.085}, "sites": [["Y", "4c", 0.086, 0.25, 0.14], ["Nb", "4c", 0.4037, 0.25, 0.893], ["C", "4c", 0.1479, 0.25, 0.7524], ["C", "4c", 0.2216, 0.25, 0.4823]], "relaxed_in": "r²SCAN", "starting_structure": "a calculated one from the Alexandria database"}, "ground_state": {"method": "r²SCAN", "program": "dft", "energy_above_hull_meV_per_atom": 46, "band_gap_eV": 0.0, "magnetic_order": "none"}, "run_times": {"this_property": ["HSE06 single point with band energies (16 atoms, 64 k-points, bands at 5 k-points): 16 s on 16 vCPUs (AMD EPYC)."]}}